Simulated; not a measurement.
{"formula": "CsV2AsO8", "space_group": "P-3", "property": "orbital make-up of the electronic states", "method": {"name": "r²SCAN, with Löwdin's projections of the states", "program": "our DFT code", "known_error": "In our tests on 61 crystals, our DFT code and VASP agreed within 0.05 eV on a centre and 1 point on a share nine times in ten, but another choice of orbitals often changes a share by 10 to 60% of itself, and typically moves a centre by 0.1 eV, or by 0.3 for an early metal's d and 0.7 for a metal's p."}, "notes": ["Our DFT code projects the states on free atoms' orbitals, made orthogonal by Löwdin's method, and our own script averages over energy, so counts and shares are approximate.", "A shell's centre is the mean energy of the middle 80% of its filled states, over all its element's atoms, and its marks are the means around their 10% and 90% points. Its count includes its share of the bonds, so a formally empty shell has one too.", "What a shell has below the lowest energy that is counted, as in the 2s bands of N, O and F, is left out, so its count can be short.", "Energies are from the valence-band top, and states are counted down to −12 eV, or −17 for Cs 5p and As 4s. A shell may have gaps between its marks, so its centre is a mean and needn't be a level. Weight in a distant band can pull a mark far out, and the centre too.", "The shares of the highest filled and the lowest empty state are means over any states that are degenerate with them. Those within 0.3 eV can differ, since a flatter band nearby can outweigh that state.", "The rest of the states lies in shells that aren't named, such as most elements' outer s, or in no orbital, as between the atoms. Most metals' empty p shells aren't projected on, so their neighbours' counts and shares take in part of that weight.", "The empty d shell of Cs isn't projected on, so the other atoms' shares take in part of that weight.", "These states are calculated without spin–orbit coupling, which would split Cs 5p.", "The remaining notes are on the crystal's structure and ground state.", "In a chromate or an alkali metal's vanadate, the gap in r²SCAN can be too wide, as four were by 15 to 23% in our tests."], "values": {"filled_shells": {"Cs 5p": {"electrons_per_atom": 6.0, "centre_eV": -5.29, "lower_mark_eV": -5.4, "upper_mark_eV": -4.2}, "V 3d": {"electrons_per_atom": 2.9, "centre_eV": -2.86, "lower_mark_eV": -5.2, "upper_mark_eV": -1.6}, "As 4s": {"electrons_per_atom": 0.6, "centre_eV": -9.2, "lower_mark_eV": -9.3, "upper_mark_eV": -9.0}, "As 4p": {"electrons_per_atom": 1.1, "centre_eV": -5.6, "lower_mark_eV": -5.8, "upper_mark_eV": -4.7}, "O 2p": {"electrons_per_atom": 4.8, "centre_eV": -2.08, "lower_mark_eV": -5.1, "upper_mark_eV": -0.3}}, "shares_within_0.3_eV_of_the_valence_band_top_percent": {"O 2p": 97, "V 3d": 1, "the rest": 2}, "shares_within_0.3_eV_of_the_conduction_band_bottom_percent": {"V 3d": 58, "O 2p": 23, "As 4s": 10, "the rest": 8}, "shares_of_the_highest_filled_state_percent": {"O 2p": 97, "V 3d": 1, "the rest": 2}, "shares_of_the_lowest_empty_state_percent": {"V 3d": 60, "O 2p": 21, "As 4s": 11, "As 4p": 1, "the rest": 8}}, "structure": {"cell": {"a": 5.145, "c": 8.441}, "sites": [["Cs", "1a", 0, 0, 0], ["V", "2d", "1/3", "2/3", 0.3146], ["As", "1b", 0, 0, 0.5], ["O", "2d", "1/3", "2/3", 0.1232], ["O", "6g", 0.0541, 0.3088, 0.3733]], "relaxed_in": "r²SCAN", "starting_structure": "a calculated one, made by putting other elements into a structure from the Materials Project or the Crystallography Open Database and relaxing it with the learned potential PET-OMat"}, "ground_state": {"method": "r²SCAN", "program": "our DFT code", "energy_above_hull_meV_per_atom": 14, "magnetic_order": "none"}, "notes_on_the_results": {"notes": ["The highest energy at which Cs 5p holds most of the states is −5.15 eV, and the next band begins 1.55 eV above that."]}, "run_times": {"this_property": ["Our DFT code, r²SCAN single point with density of states (12 atoms, 108 k-points, 1,183-point k-mesh for the density of states): 12 s on 16 vCPUs (AMD EPYC)."]}}